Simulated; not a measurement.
{"formula": "Sr2ZnGe2Si", "space_group": "P6_3/mmc", "property": "orbital make-up of the electronic states", "method": {"name": "r²SCAN, with Löwdin's projections of the states", "program": "our DFT code", "known_error": "In our tests on 61 crystals, our DFT code and VASP agreed within 0.05 eV on a centre and 1 point on a share nine times in ten, but another choice of orbitals often changes a share by 10 to 60% of itself, and typically moves a centre by 0.1 eV, or by 0.3 for an early metal's d and 0.7 for a metal's p."}, "notes": ["Our DFT code projects the states on free atoms' orbitals, made orthogonal by Löwdin's method, and our own script averages over energy, so counts and shares are approximate.", "A shell's centre is the mean energy of the middle 80% of its filled states, over all its element's atoms, and its marks are the means around their 10% and 90% points. Its count includes its share of the bonds, so a formally empty shell has one too.", "In our tests against measurement (in arXiv:1505.05245 and arXiv:2007.11150), r²SCAN put the d states of Zn and Cd 1.6 to 3.2 eV too high.", "Energies are from the Fermi level, and states are counted down to −17 eV. A shell may have gaps between its marks, so its centre is a mean and needn't be a level. Weight in a distant band can pull a mark far out, and the centre too.", "Densities of states are of both spins, and are converged to about 5%, except beside narrow peaks and in dips. Those at the Fermi level are averaged over about 0.1 eV, so beside a steep edge they take in its tail.", "The rest of the states lies in shells that aren't named, such as most elements' outer s, or in no orbital, as between the atoms. Most metals' empty p shells aren't projected on, so their neighbours' counts and shares take in part of that weight.", "The empty d shell of Sr is projected on for the shares, and not for the counts.", "The d shell of Sr is wide enough to take in part of the neighbours' states, so its weight at the Fermi level can be too high."], "caution": "The crystal's structure or ground state is in some doubt; see the notes after the results.", "structure": {"cell": {"a": 4.223, "c": 19.03}, "sites": [["Sr", "4e", 0, 0, 0.132], ["Zn", "2c", "1/3", "2/3", 0.25], ["Ge", "4f", "1/3", "2/3", 0.0251], ["Si", "2d", "1/3", "2/3", 0.75]], "relaxed_in": "r²SCAN", "starting_structure": "a calculated one, made by putting other elements into a structure from the Materials Project or the Crystallography Open Database and relaxing it with the learned potential PET-OMat"}, "values": {"filled_shells": {"Zn 3d": {"electrons_per_atom": 10.0, "centre_eV": -7.7, "lower_mark_eV": -8.0, "upper_mark_eV": -7.3}, "Ge 4s": {"electrons_per_atom": 1.5, "centre_eV": -8.96, "lower_mark_eV": -11.4, "upper_mark_eV": -4.6}, "Ge 4p": {"electrons_per_atom": 3.1, "centre_eV": -3.27, "lower_mark_eV": -7.8, "upper_mark_eV": -1.3}, "Si 3p": {"electrons_per_atom": 4.3, "centre_eV": -2.22, "lower_mark_eV": -5.2, "upper_mark_eV": -1.0}}, "states_at_the_fermi_level_per_eV_per_atom": 0.082, "mean_states_per_eV_per_atom_in_ranges_from_the_fermi_level": {"−1.5 to 0 eV": 0.32, "−0.3 to 0 eV": 0.08, "0 to 0.3 eV": 0.19, "0 to 1.5 eV": 0.4}, "shares_at_the_fermi_level_percent": {"Sr 4d": 31, "Ge 4p": 28, "Si 3p": 19, "Ge 4s": 10, "Zn 3d": 1, "the rest": 11}, "states_at_the_fermi_level_per_eV_per_atom_of_its_element": {"Sr 4d": 0.077, "Zn 3d": 0.004, "Ge 4s": 0.025, "Ge 4p": 0.07, "Si 3p": 0.093}}, "ground_state": {"method": "r²SCAN", "program": "our DFT code", "energy_above_hull_meV_per_atom": 21, "magnetic_order": "none"}, "notes_on_the_results": {"notes": ["Within 1.5 eV of the Fermi level the density of states, per eV and atom and averaged over about 0.1 eV, is highest (0.87) at −1.25 eV. It stays above half of that from −1.43 to −1.07 eV. Within 1.5 eV of the Fermi level it is lowest (0.066) at −0.05 eV.", "The remaining notes are on the crystal's structure and ground state.", "The ground state's bands, in r²SCAN, touch or overlap only slightly, and that functional can close a real gap."]}, "run_times": {"this_property": ["Our DFT code, r²SCAN single point with density of states, 2 runs (12 atoms, 300 k-points, 1,296-point k-mesh for the density of states): 18 to 23 s each on 16 vCPUs (AMD EPYC).", "Of these, the runs added for the analysis of the shells (methods run: r²SCAN) used 6.1 vCPU-minutes.", "Of these, the runs added for the analysis of the Fermi level (methods run: r²SCAN) used 4.8 vCPU-minutes.", "A calculation may also rest on runs that weren't added for it."]}}